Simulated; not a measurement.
{"material": "amorphous Zn₄₂In₃₀Mg₂₈ oxide", "family": "amorphous oxide semiconductors", "design": {"base": "Zn", "second": "In", "second_percent": 30, "third": "Mg", "third_percent": 28, "fourth": null, "fourth_percent": 0}, "nominal_atomic_percent": {"In": 13.95, "Mg": 13.02, "O": 53.49, "Zn": 19.53}, "method": "One cell of this glass, which learned potentials quenched from the melt and DFT then relaxed. One cell's values scatter about the glass's. Springs kept the hot anions from pairing. So fast a quench leaves more disorder than a real glass has, and the composition may really crystallise or unmix. VASP then calculated the cells in r²SCAN+rVV10 at one k-point, without spin. A cell counts as relaxed if no force is over 0.15 eV/Å. A learned potential proposes how the ions follow a strain or a field, and directions in which it slides are pinned. That can leave one cell's modulus a fifth too high. The moduli are Voigt's averages, an upper bound. Neighbours are counted within 1.32 times the cation's usual distance to its three nearest anions, and their means are over the cations. The mean bond length averages each kind of bond's median. The formation energy is from the elements' crystals and molecules, whose runs had their own cutoff and k-meshes, with no correction. The electrons' responses are plain r²SCAN's. ε∞ is from our DFT code, by perturbation theory on a 3×3×3 mesh, with the cells as VASP had relaxed them. The ions' part of κ is VASP's, with Born charges from a finite field at one k-point. The spectrum is VASP's, of independent electrons on a 3×3×3 mesh, with the empty bands raised by HSE06's shift. Tauc's line is fitted where α is 30,000 to 200,000 per cm, and no gap is given where it ends well below the cells' lowest transitions. The index is at 633 nm, from our DFT code's ε∞, with that spectrum's dispersion.", "check_against_measurements": {"summary": "Against measurements on dense films and bulk glasses of oxides and oxynitrides, this method's mean error, and its root-mean-square error in a change, were: density 1% low and 5% (45 cases); Young's modulus 18% low and 21% (29 cases); index 1% high and 3% (34 cases); dielectric constant κ 3% low and 37% (76 cases); Tauc gap 13% low and 23% (31 cases, and 1 with no value). Over amorphous materials of all sorts, they were 1% high and 2% for 50 bond lengths, and 1% high and 13% for 53 coordination numbers. No formation energy or thermal conductivity was compared. Those cases had ε∞ from VASP's finite field at one k-point, so the index and κ with our DFT code's ε∞ haven't been compared with measurements.", "properties": {"density": {"bar": "met", "least_change_taken_as_resolved": "12%"}, "Young's modulus": {"bar": "missed, with an error in a change of 21% (23% among films), against a bar of 11% and 64% for predicting no change", "least_change_taken_as_resolved": "26%"}, "refractive index": {"bar": "missed, with an error in a change of 4.1% among films, against a bar of 3.5% and 19% for predicting no change", "least_change_taken_as_resolved": "7%"}, "dielectric constant κ": {"bar": "missed, with an error in a change of 37% (45% among films), against a bar of 15% and 90% for predicting no change", "least_change_taken_as_resolved": "57%"}, "mean bond length": {"bar": "missed, with an error in a change of 2.7% among films, against a bar of 2% and 22% for predicting no change", "least_change_taken_as_resolved": "4%"}, "mean coordination number": {"bar": "missed, with an error in a change of 13% (15% among films), against a bar of 10% and 69% for predicting no change", "least_change_taken_as_resolved": "17%"}}}, "atoms_in_the_cell": {"In": 14, "Mg": 13, "O": 53, "Zn": 19}, "density_g_per_cm3": 5.36, "youngs_modulus_gpa": 98.968, "mean_coordination": 4.609, "mean_bond_length_angstrom": 2.045, "formation_energy_ev_per_atom": -1.949, "static_dielectric_constant": 14.826, "refractive_index": 2.062, "bulk_modulus_gpa": 104.126, "shear_modulus_gpa": 36.885, "electronic_dielectric_constant": 4.006, "hse06_gap_between_levels_at_gamma_ev": 2.41, "failures": [], "structure_from_the_learned_potential": {"cubic_cell_side_angstrom": 10.781, "positions_angstrom": {"In": [[3.194, 8.997, 8.702], [6.257, 4.317, 9.999], [6.164, 10.131, 0.166], [5.238, 2.881, 6.747], [10.095, 7.551, 2.371], [4.306, 8.177, 5.356], [7.529, 3.2, 4.169], [1.364, 0.205, 7.163], [9.306, 8.327, 7.93], [9.525, 2.934, 1.174], [0.445, 3.614, 6.765], [6.172, 7.193, 8.375], [4.999, 0.368, 4.062], [9.47, 0.551, 9.075]], "Mg": [[9.081, 5.575, 10.17], [3.451, 4.323, 9.82], [4.449, 4.673, 2.365], [6.88, 10.365, 8.261], [2.258, 2.198, 1.562], [0.13, 4.327, 3.517], [3.669, 7.003, 0.247], [2.153, 7.04, 3.281], [4.534, 10.747, 6.879], [5.639, 5.515, 5.062], [7.328, 8.361, 4.881], [3.24, 5.691, 6.798], [3.316, 9.933, 1.206]], "O": [[4.862, 8.608, 0.744], [7.852, 7.3, 6.671], [8.403, 10.03, 4.583], [8.72, 7.255, 3.869], [0.808, 8.622, 3.493], [6.483, 1.489, 3.094], [2.67, 6.83, 5.135], [4.861, 3.829, 0.655], [3.657, 2.814, 2.827], [5.698, 9.742, 5.468], [5.807, 7.321, 4.123], [5.229, 9.29, 8.391], [3.765, 9.633, 3.288], [0.739, 0.195, 5.135], [2.428, 8.711, 10.621], [0.253, 9.824, 8.629], [10.315, 7.038, 9.31], [9.817, 4.987, 6.265], [1.83, 0.308, 1.889], [10.517, 8.139, 6.198], [9.034, 4.086, 3.027], [8.655, 10.34, 7.438], [2.48, 2.672, 10.438], [4.845, 3.182, 8.771], [8.871, 2.125, 5.325], [4.056, 4.265, 5.627], [7.87, 4.043, 0.508], [6.267, 1.068, 7.041], [2.276, 5.701, 10.567], [7.589, 5.452, 8.831], [6.8, 4.129, 5.973], [2.869, 9.469, 6.455], [10.511, 4.262, 10.303], [10.152, 9.084, 0.837], [1.018, 3.13, 4.826], [2.376, 7.216, 7.985], [0.721, 3.288, 1.964], [6.23, 4.667, 3.262], [9.617, 1.165, 2.556], [7.452, 0.561, 9.872], [7.315, 9.471, 1.765], [4.566, 0.687, 0.548], [10.361, 1.405, 10.683], [0.193, 1.871, 7.91], [3.957, 1.425, 5.55], [0.669, 5.973, 2.618], [8.666, 6.623, 1.044], [3.718, 6.495, 2.208], [7.621, 8.516, 9.365], [1.941, 4.513, 7.874], [3.139, 0.398, 8.355], [5.018, 6.648, 6.697], [4.933, 6.059, 9.704]], "Zn": [[2.988, 2.947, 4.642], [3.892, 1.603, 9.671], [8.056, 5.12, 7.032], [8.299, 8.416, 0.395], [7.722, 5.354, 2.171], [5.227, 2.215, 1.656], [8.051, 0.071, 2.843], [1.049, 4.919, 0.948], [10.437, 1.628, 4.311], [0.567, 8.543, 10.166], [1.159, 5.983, 8.979], [1.572, 7.885, 6.337], [5.228, 7.866, 2.439], [0.768, 2.734, 9.668], [10.22, 9.446, 4.775], [7.907, 0.604, 5.957], [10.778, 0.083, 1.35], [1.902, 10.257, 3.679], [9.521, 6.631, 5.418]]}}, "structure_relaxed_by_dft": {"cubic_cell_side_angstrom": 10.753, "positions_angstrom": {"In": [[3.177, 8.962, 8.68], [6.236, 4.315, 9.984], [6.142, 10.108, 0.145], [5.224, 2.876, 6.735], [10.056, 7.538, 2.366], [4.284, 8.151, 5.325], [7.523, 3.192, 4.167], [1.367, 0.206, 7.144], [9.286, 8.297, 7.901], [9.498, 2.92, 1.172], [0.424, 3.584, 6.744], [6.152, 7.181, 8.347], [4.989, 0.367, 4.057], [9.461, 0.54, 9.05]], "Mg": [[9.049, 5.557, 10.149], [3.439, 4.314, 9.789], [4.437, 4.664, 2.372], [6.873, 10.341, 8.223], [2.266, 2.189, 1.567], [0.144, 4.323, 3.491], [3.658, 6.985, 0.246], [2.144, 7.027, 3.265], [4.523, 10.712, 6.866], [5.623, 5.501, 5.054], [7.299, 8.343, 4.869], [3.221, 5.673, 6.784], [3.314, 9.903, 1.204]], "O": [[4.849, 8.584, 0.721], [7.813, 7.29, 6.648], [8.376, 10.001, 4.562], [8.66, 7.205, 3.837], [0.799, 8.602, 3.48], [6.473, 1.489, 3.099], [2.652, 6.797, 5.114], [4.841, 3.829, 0.661], [3.656, 2.807, 2.828], [5.687, 9.71, 5.459], [5.79, 7.295, 4.105], [5.213, 9.284, 8.38], [3.764, 9.595, 3.285], [0.746, 0.203, 5.123], [2.424, 8.684, 10.606], [0.264, 9.783, 8.605], [10.27, 7.01, 9.287], [9.815, 5.02, 6.331], [1.842, 0.307, 1.893], [10.473, 8.114, 6.164], [9.022, 4.079, 3.029], [8.645, 10.307, 7.407], [2.484, 2.673, 10.426], [4.84, 3.174, 8.757], [8.884, 2.145, 5.336], [4.049, 4.256, 5.619], [7.846, 4.022, 0.513], [6.257, 1.068, 7.01], [2.266, 5.695, 10.527], [7.558, 5.458, 8.825], [6.785, 4.119, 5.961], [2.859, 9.436, 6.427], [10.483, 4.253, 10.265], [10.121, 9.058, 0.837], [1.011, 3.137, 4.808], [2.356, 7.188, 7.963], [0.723, 3.268, 1.96], [6.217, 4.652, 3.263], [9.592, 1.16, 2.548], [7.446, 0.564, 9.841], [7.275, 9.438, 1.756], [4.557, 0.688, 0.562], [10.341, 1.397, 10.659], [0.188, 1.859, 7.897], [3.935, 1.411, 5.54], [0.661, 5.966, 2.597], [8.639, 6.609, 1.038], [3.707, 6.479, 2.201], [7.597, 8.51, 9.327], [1.938, 4.473, 7.85], [3.132, 0.395, 8.334], [4.994, 6.636, 6.679], [4.908, 6.052, 9.676]], "Zn": [[2.976, 2.942, 4.636], [3.884, 1.596, 9.65], [8.025, 5.114, 7.028], [8.269, 8.395, 0.379], [7.703, 5.37, 2.195], [5.236, 2.221, 1.658], [8.03, 0.066, 2.816], [1.055, 4.902, 0.937], [10.426, 1.632, 4.28], [0.57, 8.496, 10.143], [1.13, 5.942, 8.94], [1.55, 7.858, 6.314], [5.235, 7.851, 2.417], [0.779, 2.725, 9.643], [10.194, 9.441, 4.76], [7.903, 0.612, 5.931], [0.012, 0.075, 1.345], [1.904, 10.234, 3.679], [9.477, 6.599, 5.386]]}}, "run_times": ["r²SCAN response to a field in our DFT code, 4 runs (99 to 101 atoms): 27 to 33 s each on one H100."]}